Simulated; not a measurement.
{"conductor": "HfSi2 (C49)", "space_group": "Cmcm (63)", "shape": "a free-standing wire along [001]", "atoms_in_the_bare_cut's_repeat": "Hf4Si8", "nominal_diameter_nm_at_r²SCAN's_lattice": 0.82, "series": ["The wires of HfSi2 (C49) along [001]", "Conductors' bare wires of about 0.8 nm in diameter"], "about": "The ballistic conductance counts the channels that are open along the current, with the atoms at rest. It's the most that this perfect periodic structure could pass, with ideal contacts, and isn't a resistivity: a real line conducts far less once it's longer than a mean free path, and roughness can scatter its surface's states most.", "method": "Plane-wave PAW DFT in VASP, in r²SCAN, PBEsol, RPBE and PBEsol+SOC, at 450 eV, with the datasets Si and Hf_pv, about 11 Å of vacuum and no dipole correction. The structure is r²SCAN's, and in PBEsol and RPBE it's scaled evenly to that method's own bulk volume, without being relaxed again. PBEsol+SOC adds spin–orbit coupling to PBEsol's converged potential, without further self-consistency. The self-consistent run, which gives the work function, has a Gaussian smearing of 0.06 eV, and k-points that span 60 Å or more. In its fixed potential we took the bands and their slopes at 69 k-points in r²SCAN, on a mesh that is 4 times as fine near the Fermi level. Our own script then continued each level linearly across its cell of that mesh, found the chemical potential at 300 K, and averaged the number of open channels over the electrons' energies. The bulk's values are calculated likewise, along the same direction. The nominal diameter and cross-section are those of a cylinder that holds the conductor's atoms at the bulk's mean volume for an atom. The excess energy is at 0 K, over as much of the bulk crystal as its atoms make. 1 fΩ m² is 10⁻¹⁵ Ω m², and one quantum is 77.5 µS.", "structure_found_by": "Of the round cuts of about this diameter through the crystal, we took the one that breaks the fewest bonds for its girth and keeps near the formula, by a count of bonds and not by DFT. It keeps r²SCAN's bulk lattice along its axis, in the shortest repeat. PBEsol relaxed all its atoms, both as cut and from a shaken start with no symmetry. The shaken one ended no lower, to within 5 meV, so r²SCAN then relaxed the other. Longer repeats and other packings weren't searched, so it needn't be the lowest form, and a real wire might reconstruct or break up. r²SCAN's relaxation has 0.1 eV of smearing, and k-points that span 80 Å or more. With those it also tried a start with parallel moments and one with mixed signs. Moments lowered it, but were all under 0.1 μB once it had relaxed again. r²SCAN's final run at that structure had no spin and a conductance along [001] of 0.367 per fΩ m². Another start ended 51 meV lower, with a largest moment of 0.34 μB and a conductance along [001] of 0.456 per fΩ m². We then relaxed it once more, from that other start, with the final run's settings, and with each stage taking the last one's density. It then lay 64 meV below the first of those two states. The results are all at this last structure, where the other methods start from its moments, and take a start from larger ones only if it ends over 3 meV lower. Another magnetic order may be lower still.", "tests": "Our sums gave free electrons' exact conductance within 1% in one, two and three dimensions, but they can miscount at a node or a small gap, usually upwards, unless the mesh there is very fine. Several metals' bulk conductances are within about 1% of those that a second code, our DFT code, gave by another method, and CoSi's and CuAl2's within 3%. A finer mesh moved most tested bulks' by at most about 1%. In six wires, of Cu, Ru, Mo, NiAl, CoSi and NbAs, a cutoff of 600 eV, 5 Å more vacuum or denser k-points in the self-consistent run moved r²SCAN's conductance by at most 1.3%, its excess energy by 0.2% and its work function by 0.09 eV (2%). Two other settings matter more. ", "lab_check": "The conductance hasn't been checked against measurements. The work functions missed our check, on 24 clean faces of ten elements, in films of 1.5 nm or more, against Derry, Kern and Worth's recommended values (as arXiv:1902.07811 quotes them). On average r²SCAN's were 0.28 eV (5.9%) off, PBEsol's 0.20 eV (4.2%) and RPBE's 0.41 eV (8.7%), mostly too low, where our mark was 5%. Their changes between faces were 38 to 43% off, against a mark of 35%, though about 89% had the right sign.", "doubts": ["Some of these results are doubtful; see the notes after them."], "results": {"r²SCAN": {"ballistic_conductance_along": {"[001]": {"in_quanta_of_2e2_over_h": 2.99, "per_area_of_the_cross_section_per_fOhm_m2": 0.434, "the_bulk's_per_fOhm_m2": 0.417, "over_the_bulk's": 1.04, "quanta_with_the_chemical_potential_shifted_by_eV": {"-0.2": 2.11, "-0.1": 3.26, "+0.1": 3.54, "+0.2": 3.55}, "percent_in_the_up_spin": 60, "conductivity_over_the_bulk's_if_all_states_had_one_lifetime": 0.643}}, "density_of_states_at_the_chemical_potential_per_eV_and_atom_of_the_conductor": 0.412, "the_bulk's_density_of_states": 0.216, "work_function_eV": 4.14, "excess_energy_eV_per_atom": 1.027, "excess_energy_per_nominal_surface_J_m2": 2.1, "moments_in_the_atoms'_spheres_muB": {"least": -0.06, "most": 0.37, "sum": 0.23}}, "PBEsol": {"lengths_scaled_by": 0.9942, "ballistic_conductance_along": {"[001]": {"in_quanta_of_2e2_over_h": 3.66, "per_area_of_the_cross_section_per_fOhm_m2": 0.538, "the_bulk's_per_fOhm_m2": 0.422, "over_the_bulk's": 1.28, "quanta_with_the_chemical_potential_shifted_by_eV": {"-0.2": 2.53, "-0.1": 3.14, "+0.1": 3.45, "+0.2": 4.19}, "conductivity_over_the_bulk's_if_all_states_had_one_lifetime": 0.564}}, "density_of_states_at_the_chemical_potential_per_eV_and_atom_of_the_conductor": 0.891, "the_bulk's_density_of_states": 0.227, "work_function_eV": 4.08, "excess_energy_eV_per_atom": 1.087, "excess_energy_per_nominal_surface_J_m2": 2.25, "moments_in_the_atoms'_spheres_muB": "none"}, "RPBE": {"lengths_scaled_by": 1.0101, "ballistic_conductance_along": {"[001]": {"in_quanta_of_2e2_over_h": 3.07, "per_area_of_the_cross_section_per_fOhm_m2": 0.437, "the_bulk's_per_fOhm_m2": 0.429, "over_the_bulk's": 1.02, "quanta_with_the_chemical_potential_shifted_by_eV": {"-0.2": 2.27, "-0.1": 3.19, "+0.1": 4.15, "+0.2": 3.73}, "percent_in_the_up_spin": 66, "conductivity_over_the_bulk's_if_all_states_had_one_lifetime": 0.545}}, "density_of_states_at_the_chemical_potential_per_eV_and_atom_of_the_conductor": 0.732, "the_bulk's_density_of_states": 0.244, "work_function_eV": 3.99, "excess_energy_eV_per_atom": 0.897, "excess_energy_per_nominal_surface_J_m2": 1.8, "moments_in_the_atoms'_spheres_muB": {"least": -0.01, "most": 0.31, "sum": 0.32}, "another_state_of_the_spins": {"from": "the relaxation's own state, so the values above are from larger starting moments", "moments_muB": "none", "check": "With k-points that span 150 Å, starting from larger moments lowered the cell by 15.95 meV at best, perhaps in another state. That is over 3 meV, so the lower state is taken.", "conductance_per_area_per_fOhm_m2": {"[001]": 0.505}}}, "PBEsol+SOC": {"lengths_scaled_by": 0.9942, "ballistic_conductance_along": {"[001]": {"in_quanta_of_2e2_over_h": 3.48, "per_area_of_the_cross_section_per_fOhm_m2": 0.511, "the_bulk's_per_fOhm_m2": 0.416, "over_the_bulk's": 1.23, "quanta_with_the_chemical_potential_shifted_by_eV": {"-0.2": 2.49, "-0.1": 2.9, "+0.1": 3.53, "+0.2": 4.32}, "conductivity_over_the_bulk's_if_all_states_had_one_lifetime": 0.556}}, "density_of_states_at_the_chemical_potential_per_eV_and_atom_of_the_conductor": 0.885, "the_bulk's_density_of_states": 0.231}}, "agreement_on_the_conductance_per_area": {"[001]": {"range_across_methods_as_percent_of_their_mean": 22, "it_is": "within 3% of the bulk's in at least one method"}}, "inside_the_wire": {"about": "In r²SCAN. The shares of the conductance along [001] weigh each state by its projections on the atoms' spheres, which favour d orbitals.", "a_bond_joins_atoms_of_the_ideal_cut_within_A": 3.23, "percent_of_the_bulk's_bonds_lost": 31, "mean_change_in_a_bond's_length_percent": -1.4, "widest_distance_across_between_nuclei_A": 7.3, "percent_of_atoms_that_lost_a_bond": 92, "percent_of_the_conductance_on_those": 87}, "structure_in_r²SCAN": {"repeat_A": [[3.6376, 0.0, 0.0]], "currents'_directions": {"[001]": [1.0, 0.0, 0.0]}, "atoms_A": [["Hf", 2.728, 4.914, 8.131], ["Si", 0.909, 3.048, 7.281], ["Si", 0.909, 6.879, 7.645], ["Si", 0.909, 5.118, 10.328], ["Si", 2.728, 3.076, 5.779], ["Hf", 0.909, 5.131, 5.571], ["Si", 2.728, 3.221, 10.459], ["Si", 2.728, 7.105, 6.077], ["Si", 2.728, 6.745, 10.193], ["Hf", 2.728, 1.577, 8.455], ["Hf", 2.728, 8.574, 8.381], ["Si", 0.909, 1.613, 10.426]], "their_moments_muB": [-0.06, 0.01, -0.01, 0.01, 0.0, -0.04, 0.0, 0.0, -0.04, -0.04, 0.37, 0.03]}, "notes_on_the_results": {"doubts": ["It has moments in r²SCAN, unlike the bulk in these runs. r²SCAN tends to overestimate a metal's moments, so they may be too large or spurious.", "The methods differ by over half on the largest moment, which is part of their spread.", "In r²SCAN two starts ended in different states of the spins, and this is the lowest that we found.", "In RPBE two starts ended in different states of the spins. "]}, "run_times": ["r²SCAN relaxation of a bulk crystal, in VASP, 2 runs (6 atoms): 126 to 372 s each on 16 vCPUs (AMD EPYC, Intel Xeon).", "r²SCAN bands of a bulk crystal, in VASP (6 atoms): 3,902 s on 32 vCPUs (Intel Xeon).", "PBEsol relaxation of a bulk crystal, in VASP, 2 runs (6 atoms): 68 to 197 s each on 16 vCPUs (Intel Xeon).", "PBEsol bands of a bulk crystal, in VASP (6 atoms): 1,772 s on 32 vCPUs (Intel Xeon).", "RPBE relaxation of a bulk crystal, in VASP, 2 runs (6 atoms): 61 to 312 s each on 16 vCPUs (AMD EPYC).", "RPBE bands of a bulk crystal, in VASP (6 atoms): 1,816 s on 32 vCPUs (AMD EPYC).", "PBEsol bands with spin–orbit coupling of a bulk crystal, in VASP (6 atoms): 18,335 s on 32 vCPUs (AMD EPYC).", "PBEsol relaxation of a wire, in VASP, 2 runs (12 atoms): 232 to 325 s each on 32 vCPUs (AMD EPYC).", "r²SCAN relaxation of a wire, in VASP, 2 runs (12 atoms): 148 to 1,180 s each on 32 vCPUs (AMD EPYC, Intel Xeon).", "r²SCAN single point of a wire, in VASP, 4 runs (12 atoms): 269 to 658 s each on 32 vCPUs (AMD EPYC).", "r²SCAN bands of a wire, in VASP, 2 runs (12 atoms): 622 to 1,186 s each on 32 vCPUs (AMD EPYC).", "r²SCAN single point of a bulk crystal, in VASP (6 atoms): 480 s on 16 vCPUs (AMD EPYC).", "PBEsol bands of a wire, in VASP, 2 runs (12 atoms): 294 to 561 s each on 32 vCPUs (AMD EPYC).", "PBEsol single point of a bulk crystal, in VASP (6 atoms): 273 s on 16 vCPUs (AMD EPYC).", "RPBE bands of a wire, in VASP, 3 runs (12 atoms): 351 to 988 s each on 32 vCPUs (AMD EPYC).", "RPBE single point of a bulk crystal, in VASP (6 atoms): 220 s on 16 vCPUs (Intel Xeon).", "PBEsol bands with spin–orbit coupling of a wire, in VASP, 2 runs (12 atoms): 786 to 831 s each on 32 vCPUs (AMD EPYC).", "r²SCAN relaxation and then bands of a wire, in VASP (12 atoms): 1,921 s on 32 vCPUs (AMD EPYC).", "PBEsol single point of a wire, in VASP (12 atoms): 102 s on 32 vCPUs (AMD EPYC).", "RPBE single point of a wire, in VASP, 4 runs (12 atoms): 107 to 281 s each on 32 vCPUs (AMD EPYC)."]}